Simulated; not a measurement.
{"formula": "LaPdAu", "space_group": "Cmcm", "property": "optical response and colour of a metal", "method": {"name": "r²SCAN", "program": "dft", "known_error": "In our tests on 21 metals, its reflectance near 633 nm missed the measured one by 4 percentage points in the median, but by 19 to 28 in copper, TiN and AuAl₂, and in an earlier test by 38 in VN."}, "notes": ["The spectrum is that of independent particles, without local fields or spin–orbit coupling. The free electrons' damping isn't calculated, but taken as 0.1 eV. The transitions between bands are smeared by 0.1 eV, and their lifetimes, which would smooth peaks and dips, are left out.", "A reflectance is a flat surface's at normal incidence, and the colour is that of its mirror reflection in daylight. They and ε are means over polarisations. The film is free-standing and has that mean ε, and the sunlight is AM1.5G. The sphere is far smaller than the wavelength, and a value for a range is a mean over photon energy. The dip is the lowest clear local minimum from 390 to 750 nm, and its place is only rough.", "r²SCAN puts the filled d bands of Au too high, so any transitions from them begin too low, in a true metal by some tenths of an eV. r²SCAN misplaces the f levels of La, so the transitions from or to them are unreliable.", "The lowest plasmon is taken as the first energy at which ε₁ rises through zero with an ε₂ under 2, or under 5 if that zero is sharp. The strongest peak of energy loss can lie far higher. Over 8 eV ε₁ often grazes zero, so the plasmon can be many eV wide, and another zero could have counted. Its energy hasn't been tested against measurement."], "structure": {"cell": {"a": 3.866, "b": 17.581, "c": 4.065}, "sites": [["La", "4c", 0, 0.1134, 0.25], ["Pd", "4c", 0, 0.4491, 0.25], ["Au", "4c", 0, 0.2907, 0.25]], "relaxed_in": "r²SCAN", "starting_structure": "a calculated one from the Alexandria database"}, "values": {"unscreened_plasma_energy_of_free_electrons_eV": 3.55, "least_unscreened_plasma_energy_over_polarisations_eV": 3.33, "polarisation_of_plasmon_and_onset": "along b", "lowest_plasmon_eV": 10.89, "interband_onset_eV": null, "reflectance_percent": {"450 nm": 38, "550 nm": 45, "633 nm": 47, "650 nm": 47}, "permittivity_at_633_nm": {"ε1": 1.1, "ε2": 15}, "dip_in_reflectance": {"wavelength_nm": 440, "reflectance_percent": 37}, "interband_ε2": {"0.5 eV": 37, "0.75 eV": 36, "1 eV": 29, "1.25 eV": 23, "1.5 eV": 17, "2 eV": 14, "3 eV": 11, "5 eV": 9.2}, "colour_CIELAB": {"L*": 72, "a*": 0, "b*": 7, "C*": 7}, "sunlight_absorbed_by_an_opaque_piece_percent": 49, "daylight_through_a_10_nm_film_percent": 34, "width_of_hyperbolic_range_eV": 0.0, "absorption_of_a_small_sphere_in_water_um2_per_um3": {"400 to 700 nm": 18, "700 to 1350 nm": 7.1}, "mean_interband_ε2_from_800_to_2500_nm": 28}, "ground_state": {"method": "r²SCAN", "program": "dft", "energy_above_hull_meV_per_atom": 40, "magnetic_order": "none"}, "notes_on_the_results": {"notes": ["The free electrons' plasma energy is 3.55 eV (3.3 along a, 3.8 along b and 3.6 along c). The plasmon is given for light polarised along b, where the crystal conducts best. That polarisation's ε₁ first rises through zero at 1.82 eV, but with an ε₂ of 11 that is too damped to count as a plasmon. The lowest zero that is sharp, or has little loss, is the plasmon at 10.89 eV.", "For light polarised along b, the ε₂ of the transitions between bands is already over 1 at 0.3 eV, the lowest energy that is looked at, so no onset is given. A clear window, in which it stays under 1 just above the plasmon, is looked for only where the plasmon lies under 5 eV.", "At 633 nm, by axis, ε is 3.1 + 15i along a, 1.9 + 11i along b and −1.5 + 17i along c. Depending on the polarisation, it reflects 45% along a, 42% along b and 53% along c, a contrast of 11 points.", "The absorption of a small sphere of it in water has no strong, clear peak between 0.5 and 5 eV, but rises to 53 μm² per μm³ by 5 eV. The sphere's plasmon needs ε₁ near −3.5 and a small ε₂.", "From 4.33 eV to 5.24 eV, ε₁ is negative for one polarisation and positive for another, and that is the widest of several such stretches. But to count as hyperbolic it has to be larger in size than ε₂ in both, and no such range is 0.05 eV wide. Within that stretch it comes nearest at 4.52 eV, where ε is 0.52 + 9.9i along a, 2.1 + 10i along b and −1.1 + 9.3i along c.", "The remaining notes are on the crystal's structure and ground state.", "The crystal lies 40 meV per atom above another structure of this formula, one built by analogy with a form of LaPdAg, in space group P-62m."]}, "run_times": {"this_property": ["r²SCAN single point with independent-particle optics (6 atoms, 432 k-points, 124 bands, k·p interpolation between the k-points): 99 s on 4 vCPUs (AMD EPYC)."]}}